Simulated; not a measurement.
{"material": "amorphous Zr₄₁Be₂₃Ti₁₄Cu₁₂Ni₁₀", "nominal_atomic_percent": {"Be": 23.0, "Cu": 12.0, "Ni": 10.0, "Ti": 14.0, "Zr": 41.0}, "how_its_cells_were_made": "The learned potential PET-MAD-S 1.6 cooled 6 melts of about 100 atoms (starting temperature 3200 to 3700 K) at 87 to 100 K/ps, with its pressure corrected to DFT's, to 45% of their starting temperature, and then to 300 K in a few ps. VASP, in r²SCAN at one k-point, without spin, then relaxed each glass's atoms and volume at 0 K. So fast a quench leaves more disorder than a real glass has, and the composition may really crystallise or unmix.", "cell": "Number 2 of 6. One cell's values scatter about the glass's.", "atoms_in_the_cell": {"Be": 23, "Cu": 12, "Ni": 10, "Ti": 14, "Zr": 41}, "structure": {"method": "A learned potential's quench, relaxed in r²SCAN by VASP.", "cubic_cell_side_angstrom": 11.78, "positions_angstrom": {"Be": [[9.23, 5.23, 5.43], [0.34, 3.51, 11.73], [8.71, 9.81, 5.11], [7.61, 4.64, 9.29], [1.18, 10.35, 2.07], [3.96, 3.89, 4.68], [1.61, 1.04, 1.83], [3.17, 7.33, 5.88], [10.89, 8.41, 8.16], [11.27, 5.0, 6.16], [3.81, 9.01, 7.71], [7.7, 1.35, 5.58], [6.96, 6.87, 1.99], [0.12, 2.88, 6.67], [3.56, 5.57, 1.03], [4.34, 11.19, 6.91], [3.84, 8.57, 10.03], [0.97, 6.77, 5.67], [2.18, 6.43, 2.51], [1.37, 4.95, 1.2], [3.21, 11.52, 1.58], [2.51, 5.68, 4.52], [3.35, 3.86, 9.15]], "Cu": [[9.05, 10.48, 2.9], [5.6, 7.97, 6.83], [6.16, 1.09, 7.29], [7.58, 8.51, 0.13], [10.34, 10.02, 6.73], [3.55, 1.93, 2.71], [11.49, 4.23, 8.22], [7.08, 11.18, 4.12], [0.42, 6.61, 7.78], [7.22, 2.39, 9.22], [0.23, 7.89, 2.16], [6.76, 10.58, 6.3]], "Ni": [[4.7, 5.69, 5.83], [9.39, 0.07, 4.96], [9.3, 1.09, 10.27], [2.88, 0.68, 11.35], [6.98, 0.26, 10.27], [4.96, 11.41, 2.84], [3.59, 6.29, 10.64], [2.79, 4.34, 2.75], [0.59, 3.0, 2.08], [10.85, 1.72, 8.31]], "Ti": [[1.77, 10.46, 11.4], [5.15, 7.43, 0.34], [1.93, 8.35, 3.99], [9.67, 6.09, 8.44], [1.44, 8.44, 9.29], [10.28, 7.42, 5.74], [10.9, 9.88, 0.59], [3.57, 9.11, 2.1], [10.88, 5.69, 0.77], [2.72, 10.94, 8.88], [10.85, 7.59, 10.64], [7.52, 2.78, 0.0], [5.32, 3.62, 7.52], [11.02, 0.5, 2.87]], "Zr": [[11.57, 10.92, 9.09], [11.26, 9.72, 4.2], [8.92, 3.33, 7.3], [8.17, 5.85, 11.61], [8.87, 9.74, 10.05], [8.75, 0.21, 7.83], [4.57, 1.41, 9.48], [1.42, 9.3, 6.63], [11.7, 0.45, 6.11], [1.5, 2.56, 4.38], [2.86, 3.11, 0.22], [5.1, 1.23, 4.83], [2.75, 1.45, 6.91], [1.88, 7.64, 0.24], [9.39, 7.88, 2.17], [6.44, 9.44, 2.32], [9.97, 2.92, 1.44], [6.71, 3.89, 4.98], [5.34, 1.21, 0.78], [11.68, 5.43, 3.55], [5.95, 10.21, 8.76], [2.38, 11.36, 4.24], [1.18, 5.34, 10.13], [8.56, 5.08, 2.86], [8.29, 8.53, 7.49], [4.97, 10.37, 11.53], [7.45, 7.61, 4.55], [5.42, 4.49, 10.69], [5.61, 3.99, 2.14], [7.66, 1.66, 2.94], [8.4, 11.68, 0.6], [3.8, 6.42, 8.22], [10.11, 2.76, 4.61], [9.91, 3.62, 10.21], [4.67, 6.67, 3.37], [7.17, 5.82, 6.97], [1.33, 2.15, 9.42], [4.59, 9.43, 4.93], [6.44, 7.27, 9.59], [2.17, 4.51, 6.82], [11.54, 0.89, 11.64]]}}, "density": {"method": "The volume that VASP's r²SCAN gave after the learned potential's quench.", "known_error": "Against 31 measured amorphous metals it was 3% high on average, and its root-mean-square error in a change was 9%.", "g_per_cm3": 6.06}, "resistivity": {"method": "Calculated by the Kubo–Greenwood formula, in r²SCAN without spin, by our plane-wave PAW DFT code, at 500 eV on a shifted 3×3×3 mesh. The formula's delta function is broadened to a half-width of 0.1 eV at 1/e of its height. The conductivity is averaged over the axes. The structure is VASP's relaxed one, with no thermal motion, so the temperature enters only by the Fermi function. Spin–orbit coupling, localisation beyond the cell, and a real sample's impurities, voids and surfaces are left out.", "known_error": "It narrowly missed our bar on 93 measured amorphous metals with under 40% of Mn, Fe and Co. It was about 10% low on average, and the root-mean-square error of the logarithm was 26% (32% among films), against 53% for one constant. By a split made afterwards, the 71 that are based on transition metals give 21% against 28%, with 83% of clearly different pairs in the right order, where our bar is 85%. All ten that measure over 300 µΩ cm came out at 0.4 to 0.7 of that. Only one of the 93 held nitrogen, and none was a boride or phosphide of an early transition metal.", "cautions": ["Some of these results are doubtful; see the notes after them."], "at_300_k_microohm_cm": 190.0, "at_other_broadenings_microohm_cm": {"0.05 eV": 202.0, "0.2 eV": 179.0, "0.4 eV": 166.0}, "notes_on_the_results": {"cautions": ["In this cell, the program found no broadening at which the conductivity is level at 300 K.", "Among the checked alloys that were calculated at 100 to 200 µΩ cm, one constant did as well as this method (22%), so a small difference from another such alloy may not be real."]}}, "density_of_states": {"method": "Our sums over the same levels, in r²SCAN without spin, by our plane-wave PAW DFT code, each broadened by exp(−x²/s²) with s = 0.15 eV, and counting both spins.", "known_error": "It wasn't checked against measurements. A measured Sommerfeld coefficient is larger than the bare one, by the electrons' coupling to vibrations and spins.", "at_the_fermi_level_per_ev_and_atom": 0.81}, "run_times": ["r²SCAN ground state and Kubo–Greenwood sums in our DFT code (100 atoms): 336 s on 16 vCPUs (AMD EPYC)."]}